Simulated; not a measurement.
{"formula": "Ca(BH4)2", "space_group": "Fddd", "property": "phonon spectrum", "method": {"name": "harmonic phonons by finite displacements in r²SCAN", "program": "Our DFT code for the forces and phonopy 4.13 for the interpolation, with our own scripts for the force constants and sums", "known_error": "In our tests of r²SCAN, 11 of 136 crystals with a measured structure had an imaginary mode, and in 7 crystals whose lowest mode was at 20i to 73i cm⁻¹, VASP's lay within 9 cm⁻¹ of it."}, "notes": ["The LO–TO splitting is from Born charges and ε∞ found by perturbation theory in our DFT code with r²SCAN.", "The optical frequencies at Γ are without the shift of the longitudinal modes.", "The zone's boundary is listed only where a wave doubles the cell.", "A negative frequency is an imaginary one.", "Wavevectors q are in the reciprocal axes of the conventional cell.", "The remaining notes are on the crystal's structure and ground state.", "The gap in r²SCAN is typically 20 to 30% too narrow, by our tests."], "caution": "Some of these results are doubtful; see the notes after them.", "structure": {"origin_choice": 2, "cell": {"a": 7.356, "b": 8.741, "c": 12.969}, "sites": [["Ca", "8a", 0.125, 0.125, 0.125], ["B", "16g", 0.125, 0.125, 0.3487], ["H", "32h", 0.0118, 0.3779, 0.5449], ["H", "32h", 0.1109, 0.0125, 0.4031]], "relaxed_in": "r²SCAN", "starting_structure": "a calculated one from the Materials Project"}, "values": {"has_imaginary_modes": null, "highest_frequency_cm-1": 2486, "optical_frequencies_at_gamma_cm-1": [-44, 92, 106, 117, 170, 177, 182, 205, 229, 237, 252, 270, 272, 293, 312, 317, 326, 328, 371, 408, 443, 508, 526, 531, 564, 569, 582, 1065, 1070, 1078, 1086, 1108, 1113, 1121, 1122, 1212, 1217, 1220, 1222, 1235, 1245, 1247, 1249, 1331, 1331, 1333, 1336, 2348, 2351, 2354, 2354, 2365, 2386, 2391, 2400, 2429, 2445, 2447, 2455, 2455, 2456, 2466, 2471], "highest_longitudinal_frequency_at_gamma_cm-1": 2483, "frequencies_at_zone_boundary_cm-1": {"q = (0, 1, 0)": [-46, -46, 114, 114, 159, 159, 173, 173, 187, 187, 218, 218, 253, 253, 263, 263, 292, 292, 313, 313, 360, 360, 463, 463, 497, 497, 548, 548, 583, 583, 1076, 1076, 1076, 1076, 1111, 1111, 1120, 1120, 1216, 1216, 1230, 1230, 1245, 1245, 1245, 1245, 1333, 1333, 1334, 1334, 2347, 2347, 2355, 2355, 2381, 2381, 2393, 2393, 2443, 2443, 2447, 2447, 2454, 2454, 2484, 2484], "q = (1, 0, 0)": [-35, -35, 117, 117, 159, 159, 172, 172, 184, 184, 204, 204, 261, 261, 265, 265, 282, 282, 327, 327, 359, 359, 466, 466, 491, 491, 556, 556, 576, 576, 1076, 1076, 1076, 1076, 1110, 1110, 1121, 1121, 1215, 1215, 1231, 1231, 1244, 1244, 1246, 1246, 1332, 1332, 1335, 1335, 2347, 2347, 2355, 2355, 2378, 2378, 2400, 2400, 2438, 2438, 2446, 2446, 2455, 2455, 2484, 2484], "q = (0, 0, 1)": [15, 15, 77, 77, 83, 83, 126, 126, 178, 178, 235, 235, 250, 250, 292, 292, 307, 307, 328, 328, 340, 340, 428, 428, 516, 516, 547, 547, 576, 576, 1069, 1069, 1081, 1081, 1114, 1114, 1120, 1120, 1215, 1215, 1220, 1220, 1242, 1242, 1248, 1248, 1332, 1332, 1335, 1335, 2350, 2350, 2359, 2359, 2375, 2375, 2396, 2396, 2450, 2450, 2452, 2452, 2453, 2453, 2469, 2469], "q = (1/2, 1/2, 1/2)": [63, 83, 108, 128, 129, 135, 138, 149, 172, 176, 217, 217, 229, 254, 259, 292, 297, 317, 331, 332, 334, 345, 426, 479, 482, 518, 548, 565, 568, 572, 1068, 1076, 1076, 1082, 1114, 1116, 1116, 1117, 1215, 1219, 1223, 1226, 1242, 1244, 1247, 1248, 1332, 1333, 1334, 1334, 2350, 2350, 2353, 2354, 2378, 2388, 2390, 2396, 2434, 2444, 2446, 2451, 2462, 2467, 2472, 2474]}, "dispersion_cm-1": {"(ζ, 0, 0)": {"ζ = 0": [-44, 0, 0, 0, 92, 106, 117, 170, 177, 191, 205, 229, 237, 266, 270, 272, 293, 312, 326, 328, 362, 371, 408, 443, 508, 526, 535, 564, 569, 582, 1066, 1070, 1078, 1086, 1108, 1113, 1121, 1122, 1217, 1220, 1222, 1230, 1235, 1245, 1247, 1249, 1331, 1331, 1333, 1336, 2348, 2351, 2354, 2354, 2386, 2391, 2395, 2400, 2429, 2445, 2447, 2455, 2455, 2457, 2466, 2472], "ζ = 1/2*": [-46, 62, 71, 112, 115, 138, 149, 173, 173, 180, 211, 212, 217, 247, 270, 300, 300, 307, 321, 336, 341, 368, 442, 451, 491, 517, 555, 562, 568, 572, 1069, 1072, 1077, 1083, 1109, 1112, 1121, 1121, 1215, 1218, 1225, 1229, 1239, 1246, 1248, 1248, 1331, 1332, 1334, 1336, 2348, 2351, 2351, 2357, 2382, 2390, 2396, 2396, 2433, 2445, 2446, 2449, 2454, 2456, 2477, 2477], "ζ = 2/3": [-45, 47, 89, 127, 136, 151, 164, 169, 175, 186, 197, 214, 222, 255, 271, 287, 295, 313, 315, 326, 349, 365, 455, 461, 482, 511, 559, 563, 564, 576, 1071, 1073, 1077, 1081, 1109, 1111, 1121, 1122, 1215, 1217, 1228, 1229, 1240, 1245, 1247, 1248, 1331, 1331, 1334, 1335, 2348, 2349, 2352, 2356, 2379, 2385, 2399, 2399, 2434, 2442, 2446, 2447, 2454, 2456, 2480, 2481], "ζ = 1": [-35, -35, 117, 117, 159, 159, 172, 172, 184, 184, 204, 204, 261, 261, 265, 265, 282, 282, 327, 327, 359, 359, 466, 466, 491, 491, 556, 556, 576, 576, 1076, 1076, 1076, 1076, 1110, 1110, 1121, 1121, 1215, 1215, 1231, 1231, 1244, 1244, 1246, 1246, 1332, 1332, 1335, 1335, 2347, 2347, 2355, 2355, 2378, 2378, 2400, 2400, 2438, 2438, 2446, 2446, 2455, 2455, 2484, 2484]}, "(0, ζ, 0)": {"ζ = 0": [-44, 0, 0, 0, 101, 106, 117, 170, 177, 182, 229, 237, 245, 252, 270, 272, 293, 312, 317, 326, 371, 382, 408, 443, 508, 526, 531, 564, 571, 582, 1065, 1075, 1078, 1086, 1108, 1113, 1121, 1122, 1212, 1220, 1222, 1229, 1235, 1245, 1247, 1249, 1331, 1331, 1333, 1336, 2348, 2351, 2354, 2354, 2365, 2388, 2391, 2400, 2429, 2445, 2455, 2455, 2457, 2466, 2471, 2483], "ζ = 1/2": [54, 77, 111, 112, 134, 135, 150, 153, 160, 170, 224, 236, 249, 260, 263, 272, 276, 296, 300, 343, 352, 373, 425, 467, 505, 507, 537, 558, 577, 583, 1069, 1075, 1077, 1083, 1114, 1116, 1116, 1117, 1213, 1219, 1225, 1230, 1239, 1245, 1246, 1248, 1332, 1332, 1333, 1334, 2347, 2351, 2353, 2355, 2370, 2389, 2390, 2397, 2434, 2444, 2446, 2453, 2461, 2464, 2474, 2485], "ζ = 1": [-46, -46, 114, 114, 159, 159, 173, 173, 187, 187, 218, 218, 253, 253, 263, 263, 292, 292, 313, 313, 360, 360, 463, 463, 497, 497, 548, 548, 583, 583, 1076, 1076, 1076, 1076, 1111, 1111, 1120, 1120, 1216, 1216, 1230, 1230, 1245, 1245, 1245, 1245, 1333, 1333, 1334, 1334, 2347, 2347, 2355, 2355, 2381, 2381, 2393, 2393, 2443, 2443, 2447, 2447, 2454, 2454, 2484, 2484]}, "(0, 0, ζ)": {"ζ = 0": [-44, 0, 0, 0, 92, 106, 117, 170, 177, 182, 205, 237, 252, 270, 272, 293, 312, 317, 318, 326, 328, 371, 408, 443, 508, 526, 531, 564, 569, 582, 1065, 1070, 1078, 1086, 1113, 1114, 1121, 1122, 1212, 1217, 1220, 1222, 1241, 1245, 1247, 1249, 1331, 1333, 1335, 1336, 2348, 2354, 2354, 2363, 2365, 2386, 2391, 2400, 2445, 2447, 2450, 2455, 2455, 2457, 2466, 2471], "ζ = 1/6*": [-45, 14, 16, 25, 89, 105, 116, 171, 175, 182, 206, 237, 251, 269, 273, 294, 312, 317, 317, 326, 328, 370, 409, 442, 508, 526, 531, 563, 569, 582, 1066, 1070, 1078, 1086, 1113, 1114, 1121, 1122, 1212, 1217, 1220, 1222, 1241, 1245, 1247, 1249, 1331, 1333, 1335, 1336, 2349, 2354, 2354, 2363, 2366, 2385, 2391, 2400, 2445, 2447, 2450, 2454, 2455, 2456, 2466, 2471], "ζ = 1/2*": [-42, 39, 45, 71, 75, 98, 108, 161, 173, 181, 216, 240, 248, 263, 279, 299, 308, 314, 316, 327, 330, 362, 414, 439, 510, 524, 535, 559, 571, 580, 1067, 1070, 1078, 1085, 1113, 1114, 1121, 1121, 1212, 1215, 1221, 1221, 1241, 1244, 1247, 1249, 1331, 1334, 1334, 1335, 2349, 2352, 2355, 2362, 2368, 2382, 2393, 2399, 2446, 2449, 2451, 2453, 2455, 2455, 2467, 2471], "ζ = 1": [15, 15, 77, 77, 83, 83, 126, 126, 178, 178, 235, 235, 250, 250, 292, 292, 307, 307, 328, 328, 340, 340, 428, 428, 516, 516, 547, 547, 576, 576, 1069, 1069, 1081, 1081, 1114, 1114, 1120, 1120, 1215, 1215, 1220, 1220, 1242, 1242, 1248, 1248, 1332, 1332, 1335, 1335, 2350, 2350, 2359, 2359, 2375, 2375, 2396, 2396, 2450, 2450, 2452, 2452, 2453, 2453, 2469, 2469]}}, "density_of_states": {"bin_width_cm-1": 200, "percent_of_modes": [15, 18, 12, 0, 0, 12, 18, 0, 0, 0, 0, 12, 12], "percent_imaginary": 0.5}, "mean_frequency_cm-1": null, "zero_point_energy_meV_per_atom": null, "vibrational_entropy_J_per_K_mol_atoms": null, "isochoric_heat_capacity_J_per_K_mol_atoms": null}, "ground_state": {"method": "r²SCAN", "program": "our DFT code", "energy_above_hull_meV_per_atom": 0, "magnetic_order": "none"}, "notes_on_the_results": {"notes": ["The force constants are from frozen waves at 8 distinct wavevectors, on a superlattice that is at least 14 Å across. One more wave was calculated, where the interpolation was imaginary. 8 further waves were calculated apart, and the interpolation doesn't use them.", "It isn't settled whether any mode is imaginary. The lowest calculated mode is 46i cm⁻¹ at the zone-boundary point q = (0, 1, 0). That mode's stiffness is within the calculation's noise of zero. It has 54% of its kinetic energy on B and 44% on H. H moves furthest.", "The sums over the modes don't count as values, since they need every mode to be real, which is in doubt. With every imaginary mode, which is 0.5% of all, taken as a real one of the same size, the sums over the zone give a mean frequency of 1082 cm⁻¹, a zero-point energy of 201.2 meV per atom, and at 298 K an entropy of 10.8 and a heat capacity of 10.2 J/(K·mol of atoms). The lowest gap in the spectrum runs from 382 to 408 cm⁻¹.", "The dispersion's lines are in the reciprocal axes of the conventional cell, and run from Γ up to the wave that doubles the primitive cell. A point with * is interpolated, which is least sure for the lowest branches, and can make a real mode imaginary. At ζ = 0 the longitudinal modes have their shift for that direction. Here the interpolation may well make the lowest modes too soft."]}, "run_times": {"this_property": ["Our DFT code, r²SCAN single point, 26 runs (22 atoms): from 7 s (45 k-points) to 19 s (96 k-points) on 4 vCPUs (AMD EPYC), summing to 5.6 min.", "Our DFT code, r²SCAN single point, 275 runs: from 7 s (44 atoms, 32 k-points) to 54 s (176 atoms, 12 k-points) on 16 vCPUs, summing to 82 min.", "Our DFT code, r²SCAN DFPT permittivity and Born charges with their ground state (22 atoms, 45 k-points, further k-points of its own for the field's response): 10 s on 16 vCPUs (AMD EPYC).", "phonopy, phonon spectrum and thermal properties from given force constants (22 atoms): 24 s on 4 vCPUs (Intel Xeon).", "phonopy, phonon density of states from given force constants (22 atoms): 9 s on 4 vCPUs (Intel Xeon).", "phonopy, phonon dispersion from given force constants (22 atoms): 3 s on 4 vCPUs (Intel Xeon).", "Together these used 22 vCPU-hours."]}}